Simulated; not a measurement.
{"formula": "IrN2", "space_group": "P2_1/c", "property": "large polarons", "method": {"name": "r²SCAN, by Fröhlich's model and Feynman's solution of it, from the band masses, the Born charges and the vibrations at Γ", "program": "dft", "known_error": "In our tests on six simple semiconductors and halides, the electrons' coupling lay within 20% of the value that follows from measurements in five (listed by Devreese, arXiv:cond-mat/0004497) and was half of it in CuCl (whose measured phonon we took from memory), and holes, edges of d or f bands and compounds of Pb, Bi or Po weren't tested."}, "notes": ["Spin–orbit coupling is left out. Where an edge is made of the levels of Ir, other than s levels, it can change that carrier's mass severalfold, and the other values change with the mass.", "Masses are in electron masses, at the polar phonons' energy from each band edge, and α is the Fröhlich coupling. The model leaves out short-range forces, which can trap a carrier whatever its α.", "Here k is in the reciprocal vectors of the cell that is given."], "caution": "Some of these results are doubtful; see the notes after them.", "structure": {"cell": {"a": 4.837, "b": 4.899, "c": 4.877, "beta": 108.02}, "sites": [["Ir", "4e", 0.2327, 0.0004, 0.2203], ["N", "4e", 0.185, 0.0977, 0.7999], ["N", "4e", 0.3249, 0.5869, 0.1585]], "relaxed_in": "r²SCAN", "starting_structure": "a calculated one from the Open Quantum Materials Database"}, "values": {"electron_frohlich_coupling": 0.057, "electron_polaron_binding_meV": 4.2, "electron_polaron_mass_m_e": 1.6, "hole_frohlich_coupling": 0.028, "hole_polaron_binding_meV": 2.1, "hole_polaron_mass_m_e": 0.44, "mean_longitudinal_polar_phonon_meV": 76}, "ground_state": {"method": "r²SCAN", "program": "dft", "energy_above_hull_meV_per_atom": 323, "magnetic_order": "none"}, "notes_on_the_results": {"notes": ["ε∞ is 16.40 and ε₀ is 17.2, and 1/ε∞ − 1/ε₀, as a mean over directions, is 0.00288. The longitudinal polar modes that screen most lie between 67 and 106 meV.", "Electrons, at a point near k = (0.07, 0.04, −0.27): the conductivity mass is 1.6, and α uses ⟨√m⟩² = 2.0. Summed over the polar modes, α is 0.06, and with a mean phonon of 73 meV the length √(ħ/2mω) is 5.1 Å. That is only a few atomic spacings, so the model's values are rough. The polaron is bound by 4.2 meV, and its mass is 1.6. With the band's anisotropy, the coupling is taken to add to the polaron's mass as α = 0.07 would in a round band. By direction and band, the masses run from about 0.72 to 13 or more, so one mass stands for them only roughly.", "Holes, at the zone-boundary point k = (0, 0.5, 0.5): the conductivity mass is 0.44, and α uses ⟨√m⟩² = 0.49, over 2 bands. Summed over the polar modes, α is 0.03, and with a mean phonon of 77 meV the length √(ħ/2mω) is 10.1 Å. The polaron is bound by 2.1 meV, and its mass is 0.44. With the band's anisotropy, the coupling is taken to add to the polaron's mass as α = 0.03 would in a round band. By direction and band, the masses run from about 0.22 to 2.2 or more, so one mass stands for them only roughly. Another valley at a point near k = (0.48, 0, −0.29), 0.08 eV further from the gap, is left out.", "With so narrow a calculated gap, ε∞ and a light band's mass can be far off, and the polarons' values with them.", "The remaining notes are on the crystal's structure and ground state.", "Learned potentials relaxed some other structures of this formula and put them higher, and DFT didn't calculate them, so one may still be lower.", "At its size, the gap in r²SCAN is typically 20 to 40% too narrow, by our tests, and can be under half the real one."]}, "run_times": {"this_property": ["r²SCAN DFPT Γ-point phonons, permittivity and Born charges with their ground state (12 atoms, 192 k-points, further k-points of its own for the field's response): 52 s on 16 vCPUs (AMD EPYC).", "r²SCAN single point with band energies (12 atoms, 192 k-points, bands at 393 k-points): 8 s on 16 vCPUs (AMD EPYC).", "r²SCAN single point with band energies, 5 runs (12 atoms, 192 k-points): from 10 s (bands at 1 k-point) to 15 s (bands at 105 k-points) on 4 vCPUs (AMD EPYC), summing to 59 s.", "Together these used 20 vCPU-minutes."]}}